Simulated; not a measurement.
{"material": "amorphous Ta₀.₉Al₀.₁O₂.₀₆N₀.₂₃ on GaN", "family": "amorphous insulators on GaN and silicon carbide", "design": {"channel": "GaN", "host": "Ta", "guest": "Al", "share": 0.1, "nitrogen": 0.1}, "what": "one cell of amorphous Ta₀.₉Al₀.₁O₂.₀₆N₀.₂₃", "formula": "Al3Ta28N7O64", "method": "Quenched from the melt with the learned potential PET-MAD, which also gave the vibrations, and relaxed with its cell in r²SCAN (our DFT code). The gap with vibrations is from one snapshot, so its difference from the gap at rest is noisy. A gap is at Γ. It passes over one filled level for every 20 anions, and up to as many empty ones that are spread over fewer than ten atoms. The optical permittivity is from r²SCAN in VASP.", "check_against_measurements": {"summary": "Barriers for holes were compared with 18 photoemission values from three groups, mostly of simple oxides on GaN. A change of insulator within one group's values was 0.63 eV off, against 1.03 eV for predicting no change, but among the metal oxides alone it was hardly better than predicting no change. Barriers for electrons failed the same check (1.6 eV off, no better than no change), and oxynitrides, the interface's own dipole and the other properties are unchecked.", "properties": {"barrier for holes": {"bar": "missed, with an error in a change of 0.63 eV, where 0.5 was allowed and predicting no change gives 1.03", "least_change_taken_as_resolved": "0.65 eV"}}, "failed": {"barrier for electrons": "an error in a change of 1.63 eV, against a bar of 0.50 and 1.60 for predicting no change"}}, "known_limit": "Against 12 measured cases on GaN and SiC, ten of this method's conduction edges were within about 0.8 eV, as often high as low. MgO's was about 3 eV too low, and that of an oxide of Al and Ti 1.5 eV too high. So a change in the barrier for electrons between insulators was no better than predicting none.", "caveats": ["By our own rule, a cell is partly crystallised if its cations' strongest Bragg peak is over half a perfect crystal's. Glassy ones have 0.15 to 0.4 of it, and some lie between.", "The hybrid's gaps of these glasses can miss those of real films by about 2 eV either way. Silica's is 9.9 eV against a measured 8.9 (Afanas'ev and Stesmans, 2000), and MgO's barriers on GaN are 2.3 eV for holes and 0.1 for electrons, against a measured 1.2 and 2.8 (Supardan and colleagues, 2019)."], "quench_ps": 13.8, "partly_crystallised": false, "density_g_cm3": 6.603, "optical_permittivity_zz": 3.84, "gap_ev": {"r2scan": 3.558, "hse06": 4.495, "dielectric_dependent_pbe0": 5.341, "dielectric_dependent_pbe0_with_vibrations": 5.065}, "cations": {"Al": {"anions_around": 4.0, "median_bond_angstrom": 1.763}, "Ta": {"anions_around": 5.786, "median_bond_angstrom": 1.983}}, "largest_force_left_ev_angstrom": 0.042, "structure_from_learned_potential": {"lattice_angstrom": [[11.616, 0.0, 0.0], [0.0, 11.616, 0.0], [0.0, 0.0, 11.616]], "sites_fractional": [["Al", 0.6765, 0.9877, 0.805], ["Ta", 0.7147, 0.4056, 0.415], ["O", 0.372, 0.3956, 0.2464], ["O", 0.2355, 0.3232, 0.4044], ["Ta", 0.0643, 0.1205, 0.1503], ["O", 0.2255, 0.1807, 0.2103], ["O", 0.4804, 0.7873, 0.0099], ["Ta", 0.3452, 0.7758, 0.9253], ["O", 0.2097, 0.3233, 0.653], ["O", 0.9188, 0.0909, 0.0587], ["Al", 0.6398, 0.9886, 0.2682], ["N", 0.0562, 0.2935, 0.1477], ["O", 0.4189, 0.0797, 0.9301], ["O", 0.7486, 0.2776, 0.7052], ["Ta", 0.6189, 0.4513, 0.9086], ["Ta", 0.1483, 0.6657, 0.1194], ["O", 0.3306, 0.6277, 0.8646], ["O", 0.5397, 0.9341, 0.7705], ["O", 0.7351, 0.017, 0.6734], ["O", 0.245, 0.3618, 0.0659], ["Ta", 0.2716, 0.2254, 0.5458], ["O", 0.5658, 0.4035, 0.7587], ["O", 0.8524, 0.36, 0.4785], ["O", 0.5908, 0.1297, 0.2269], ["O", 0.5615, 0.9867, 0.5205], ["O", 0.4246, 0.2826, 0.5643], ["O", 0.5257, 0.1591, 0.7299], ["N", 0.941, 0.4169, 0.0148], ["Ta", 0.4866, 0.2644, 0.2466], ["O", 0.4893, 0.2418, 0.0812], ["Ta", 0.9249, 0.4024, 0.1959], ["Ta", 0.1154, 0.4538, 0.7179], ["N", 0.9868, 0.1206, 0.2906], ["Ta", 0.8304, 0.3347, 0.8276], ["Ta", 0.2821, 0.6522, 0.5397], ["O", 0.6123, 0.4841, 0.0778], ["O", 0.6536, 0.0739, 0.9384], ["O", 0.0003, 0.6846, 0.0369], ["N", 0.5632, 0.8596, 0.314], ["Ta", 0.316, 0.4842, 0.9639], ["Ta", 0.9192, 0.5608, 0.9318], ["O", 0.0289, 0.5666, 0.8067], ["O", 0.8099, 0.7615, 0.3135], ["O", 0.8051, 0.6457, 0.0121], ["Ta", 0.0981, 0.3272, 0.9748], ["O", 0.588, 0.3561, 0.3165], ["O", 0.1546, 0.5471, 0.01], ["O", 0.5884, 0.6156, 0.9115], ["O", 0.335, 0.9074, 0.3785], ["O", 0.714, 0.3116, 0.9394], ["Ta", 0.1933, 0.3514, 0.251], ["O", 0.3785, 0.7738, 0.5703], ["Ta", 0.146, 0.8233, 0.3284], ["Ta", 0.4187, 0.0394, 0.7717], ["O", 0.2692, 0.7189, 0.249], ["O", 0.5896, 0.7315, 0.4879], ["Ta", 0.6574, 0.7132, 0.3362], ["O", 0.2129, 0.0951, 0.4332], ["N", 0.3849, 0.585, 0.0879], ["Ta", 0.8681, 0.7146, 0.1577], ["O", 0.4068, 0.1664, 0.3484], ["O", 0.6608, 0.2113, 0.5074], ["O", 0.2219, 0.7836, 0.0289], ["O", 0.8922, 0.0799, 0.5233], ["O", 0.2292, 0.5644, 0.6645], ["O", 0.0612, 0.9184, 0.4295], ["O", 0.6808, 0.7121, 0.1587], ["Ta", 0.5757, 0.2947, 0.6399], ["Ta", 0.306, 0.0443, 0.2897], ["Ta", 0.4889, 0.8614, 0.4606], ["O", 0.2088, 0.3983, 0.8583], ["O", 0.0315, 0.4554, 0.5849], ["O", 0.0682, 0.2256, 0.5166], ["O", 0.1618, 0.7156, 0.4605], ["O", 0.4537, 0.4134, 0.9338], ["N", 0.7918, 0.492, 0.833], ["O", 0.7962, 0.3426, 0.2565], ["O", 0.6178, 0.4242, 0.5413], ["O", 0.8671, 0.8713, 0.105], ["O", 0.7944, 0.9212, 0.8802], ["Ta", 0.0309, 0.0822, 0.4398], ["Ta", 0.5258, 0.0857, 0.0567], ["Al", 0.0007, 0.3561, 0.4776], ["O", 0.1117, 0.1711, 0.9766], ["O", 0.4093, 0.0186, 0.1589], ["O", 0.6585, 0.9694, 0.1173], ["O", 0.0356, 0.3917, 0.3308], ["O", 0.7424, 0.0054, 0.3725], ["N", 0.0406, 0.7502, 0.234], ["O", 0.1666, 0.9721, 0.2208], ["Ta", 0.3626, 0.5713, 0.2542], ["Ta", 0.5594, 0.6379, 0.0724], ["O", 0.5177, 0.6244, 0.2633], ["O", 0.9066, 0.5597, 0.213], ["Ta", 0.7977, 0.9881, 0.0235], ["O", 0.0037, 0.3304, 0.8138], ["Ta", 0.7276, 0.0665, 0.5217], ["O", 0.3541, 0.5662, 0.4284], ["O", 0.7192, 0.5581, 0.3737], ["O", 0.1913, 0.522, 0.2286], ["O", 0.3143, 0.0964, 0.6534], ["O", 0.3245, 0.8937, 0.8205]]}, "structure_after_r2scan": {"lattice_angstrom": [[11.443, 0.275, -0.324], [0.275, 11.799, 0.301], [-0.324, 0.301, 11.701]], "sites_fractional": [["Al", 0.6659, 0.9975, 0.7591], ["Ta", 0.7239, 0.402, 0.4118], ["O", 0.3679, 0.3951, 0.2619], ["O", 0.2339, 0.3238, 0.4118], ["Ta", 0.0599, 0.1335, 0.1602], ["O", 0.2258, 0.1901, 0.2242], ["O", 0.474, 0.7771, 0.0131], ["Ta", 0.337, 0.7736, 0.925], ["O", 0.2159, 0.3276, 0.6568], ["O", 0.9132, 0.0988, 0.0762], ["Al", 0.6316, 0.9765, 0.2667], ["N", 0.0526, 0.3059, 0.1465], ["O", 0.4244, 0.0809, 0.9305], ["O", 0.7612, 0.2667, 0.7166], ["Ta", 0.6132, 0.4499, 0.9024], ["Ta", 0.1418, 0.6689, 0.1137], ["O", 0.3194, 0.6323, 0.8644], ["O", 0.5428, 0.916, 0.7768], ["O", 0.7478, 0.9563, 0.6491], ["O", 0.2419, 0.3708, 0.0714], ["Ta", 0.2724, 0.2291, 0.5537], ["O", 0.5659, 0.3805, 0.7601], ["O", 0.8592, 0.3301, 0.474], ["O", 0.5913, 0.1274, 0.2429], ["O", 0.5616, 0.9694, 0.5065], ["O", 0.4325, 0.2733, 0.576], ["O", 0.5648, 0.123, 0.7341], ["N", 0.938, 0.4314, 0.0018], ["Ta", 0.4858, 0.2567, 0.2674], ["O", 0.4579, 0.2505, 0.105], ["Ta", 0.92, 0.4145, 0.1875], ["Ta", 0.1122, 0.459, 0.7133], ["N", 0.9915, 0.1395, 0.3018], ["Ta", 0.8357, 0.3476, 0.8283], ["Ta", 0.2872, 0.6452, 0.5364], ["O", 0.62, 0.4742, 0.0717], ["O", 0.6531, 0.1454, 0.0059], ["O", 0.9908, 0.6945, 0.0245], ["N", 0.5598, 0.8467, 0.3075], ["Ta", 0.3116, 0.489, 0.9659], ["Ta", 0.9086, 0.5748, 0.915], ["O", 0.0173, 0.5692, 0.7905], ["O", 0.8128, 0.7603, 0.2997], ["O", 0.7944, 0.6596, 0.9911], ["Ta", 0.097, 0.3339, 0.9767], ["O", 0.5903, 0.3519, 0.3246], ["O", 0.1509, 0.5613, 0.0004], ["O", 0.5743, 0.6111, 0.9075], ["O", 0.3316, 0.8981, 0.3764], ["O", 0.7281, 0.325, 0.9423], ["Ta", 0.1909, 0.3572, 0.2536], ["O", 0.3891, 0.7569, 0.5663], ["Ta", 0.1479, 0.8289, 0.3158], ["Ta", 0.4212, 0.0258, 0.7814], ["O", 0.2696, 0.7144, 0.2432], ["O", 0.6088, 0.7185, 0.4848], ["Ta", 0.6665, 0.7071, 0.3303], ["O", 0.2211, 0.0913, 0.4464], ["N", 0.3875, 0.5746, 0.091], ["Ta", 0.8611, 0.7265, 0.1382], ["O", 0.4106, 0.1599, 0.3694], ["O", 0.6638, 0.1814, 0.5213], ["O", 0.2159, 0.7848, 0.0239], ["O", 0.9031, 0.0695, 0.526], ["O", 0.2235, 0.5637, 0.6594], ["O", 0.0677, 0.921, 0.4157], ["O", 0.6824, 0.6952, 0.155], ["Ta", 0.5905, 0.279, 0.643], ["Ta", 0.3078, 0.0483, 0.3031], ["Ta", 0.4965, 0.8431, 0.4576], ["O", 0.2058, 0.4036, 0.8612], ["O", 0.0259, 0.4509, 0.5772], ["O", 0.0786, 0.219, 0.5279], ["O", 0.1672, 0.7168, 0.448], ["O", 0.4494, 0.4157, 0.9279], ["N", 0.7809, 0.5017, 0.8187], ["O", 0.7935, 0.3601, 0.251], ["O", 0.6341, 0.4015, 0.5426], ["O", 0.8404, 0.8788, 0.0847], ["O", 0.7671, 0.9991, 0.8768], ["Ta", 0.0416, 0.0808, 0.4463], ["Ta", 0.5135, 0.104, 0.0698], ["Al", 0.0077, 0.349, 0.4755], ["O", 0.1101, 0.1789, 0.9898], ["O", 0.4069, 0.0276, 0.1796], ["O", 0.6378, 0.9702, 0.1154], ["O", 0.0325, 0.395, 0.3287], ["O", 0.7479, 0.9858, 0.3656], ["N", 0.0383, 0.764, 0.2176], ["O", 0.1646, 0.9868, 0.2195], ["Ta", 0.3676, 0.5672, 0.2581], ["Ta", 0.5584, 0.6247, 0.069], ["O", 0.5239, 0.6137, 0.2653], ["O", 0.913, 0.5688, 0.1982], ["Ta", 0.7762, 0.0246, 0.0288], ["O", 0.0075, 0.3364, 0.8139], ["Ta", 0.7409, 0.0414, 0.5116], ["O", 0.3584, 0.5601, 0.4295], ["O", 0.7388, 0.5538, 0.3839], ["O", 0.1868, 0.526, 0.2236], ["O", 0.322, 0.0975, 0.6636], ["O", 0.3202, 0.9006, 0.8214]]}, "run_times": ["r²SCAN and HSE06 on the channel's crystal in our DFT code (4 atoms): 11 s on 16 vCPUs (Intel Xeon).", "melt, quench and vibrations of the glass with PET-MAD, 6 runs (102 atoms): 1,990 to 2,367 s each on 4 vCPUs (AMD EPYC).", "r²SCAN relaxation of the glass in our DFT code, 6 runs (102 atoms): 331 to 698 s each on 16 vCPUs (Intel Xeon).", "levels of the glass in our DFT code, once with HSE06 and twice with dielectric-dependent PBE0, 6 runs (102 atoms): 320 to 874 s each on 16 vCPUs (Intel Xeon).", "melt and quench of the insulator on the channel with PET-MAD, 10 runs (282 atoms): 1,051 to 4,393 s each on 16 vCPUs (AMD EPYC, Intel Xeon).", "r²SCAN relaxation of the stack in our DFT code, 10 runs (372 atoms): 509 to 1,894 s each on 16 vCPUs (Intel Xeon)."]}